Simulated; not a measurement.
{"formula": "ZnMnTe2", "space_group": "P-4m2", "property": "refractive index and optical absorption", "method": {"name": "r²SCAN+rVV10 by independent particles, moved to HSE06's gap, without excitons, local fields, phonons or spin–orbit coupling", "program": "dft", "known_error": "We have no test on magnets, and in our tests on 54 other crystals with direct gaps over 1.2 eV, it missed the refractive index measured below the gap by 3% on average."}, "notes": ["In a magnet one shift for all transitions is crude, and those within an ion's own shell, which colour many such crystals, are missing.", "Spin–orbit coupling, which is left out, narrows the band gap by an estimated 0.20 eV, and may move the onsets by as much.", "The onsets share the error of HSE06's gap. In our tests on eight chalcogenides of divalent manganese, HSE06 missed the measured gap by 0.3 eV on average, and was about 1 eV too narrow in the one oxide.", "The remaining notes are on the crystal's structure and ground state.", "Without a U, the gap in r²SCAN+rVV10 of a compound with moments on an open d shell can be several times too narrow.", "With spin–orbit coupling a gap in r²SCAN+rVV10 is usually too narrow, so it needn't be nearer the real one than the gap without.", "r²SCAN+rVV10 can choose the wrong magnetic order, or give one to a crystal that really has none."], "values": {"refractive_index_at_long_wavelengths": 2.64, "electronic_permittivity": 6.97, "refractive_index_at_589_nm": 2.9, "refractive_index_at_589_nm_by_polarisation": {"across c": 2.89, "along c": 2.93}, "birefringence_at_long_wavelengths": 0.017, "birefringence_at_589_nm": 0.039, "abbe_number": null, "onset_of_direct_absorption_at_1_per_μm_eV": 2.65, "onset_above_band_gap_eV": 0.05, "onset_of_direct_absorption_at_10_per_μm_eV": 3.16, "direct_absorption_at_589_nm_per_μm": 0, "efficiency_of_an_ideal_solar_cell_0.5_μm_thick_by_direct_absorption_percent": 9.1}, "structure": {"cell": {"a": 4.34, "c": 6.246}, "sites": [["Zn", "1a", 0, 0, 0], ["Mn", "1c", 0.5, 0.5, 0.5], ["Te", "2g", 0, 0.5, 0.2419]], "relaxed_in": "r²SCAN+rVV10", "starting_structure": "a calculated one from the Materials Project"}, "ground_state": {"method": "r²SCAN+rVV10", "program": "dft", "energy_above_hull_meV_per_atom": 21, "magnetic_order": "antiferromagnetic"}, "notes_on_the_results": {"notes": ["Every transition is moved up by 0.66 eV, which makes the least direct gap 2.60 eV, as in HSE06. That is also its band gap.", "The transition across r²SCAN+rVV10's least direct gap is allowed: its Kane energy 2|p|²/m is 2.39 eV, as a mean over polarisations (1.8 across c and 3.6 along c). That is summed over the 3 transitions within about 0.03 eV of the lowest.", "The polarisations' onsets lie close together: their spread, from where one reaches 1 per μm to where all do, is 0.08 eV.", "Up to 10 eV, the mean ε₂, smoothed, has peaks of 11 at 3.8 eV, 10 at 4.3 eV and 9.4 at 6.1 eV.", "The mean index rises by 0.2788 from 656 to 486 nm, for an Abbe number of 6.8, which doesn't count, since the crystal absorbs at or near those wavelengths.", "Sunlight (AM1.5G) offers 5.1 mA/cm² above the band gap of 2.60 eV, of which a film 500 nm thick on a mirror, with no reflection at its front, absorbs 4.3. With only the radiative loss of a perfect absorber with that gap, a film's efficiency would be 9.1%."]}, "run_times": {"this_property": ["HSE06 single point with band energies (8 atoms, 32 k-points, bands at 3 k-points, spin-polarised): 47 s on 16 vCPUs (Intel Xeon).", "r²SCAN+rVV10 single point with independent-particle optics, 2 runs (8 atoms, 144 k-points, spin-polarised): 81 s (1 k-point for the optics, 26 empty bands) and 20 min (52 empty bands) on 4 vCPUs (AMD EPYC).", "Together these used 97 vCPU-minutes."]}}